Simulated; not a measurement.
{"material": "amorphous Si₉₄B₆ oxide", "family": "silicate glasses and oxynitrides", "design": {"base": "Si", "second": "B", "second_percent": 6, "third": null, "third_percent": 0, "fourth": null, "fourth_percent": 0, "nitrogen": 0}, "nominal_atomic_percent": {"B": 2.02, "O": 66.33, "Si": 31.65}, "method": "One cell of this glass, which learned potentials quenched from the melt and DFT then relaxed. One cell's values scatter about the glass's. Springs kept the hot anions from pairing. So fast a quench leaves more disorder than a real glass has, and the composition may really crystallise or unmix. VASP then calculated the cells in r²SCAN+rVV10 at one k-point, without spin. A learned potential proposes how the ions follow a strain or a field, and directions in which it slides are pinned. That can leave one cell's modulus a fifth too high. The moduli are Voigt's averages, an upper bound. Neighbours are counted within 1.32 times the cation's usual distance to its three nearest anions, and their means are over the cations. The mean bond length averages each kind of bond's median. The formation energy is from the elements' crystals and molecules, with no correction. The electrons' responses are plain r²SCAN's. The spectrum is of independent electrons on a finer mesh, with the empty bands raised by HSE06's shift. Tauc's line is fitted where α is 30,000 to 200,000 per cm, and no gap is given where it ends well below the cells' lowest transitions. The index is at 633 nm, from ε∞ in a finite field, with that spectrum's dispersion.", "check_against_measurements": {"summary": "Against measurements on dense films and bulk glasses of oxides and oxynitrides, this method's mean error, and its root-mean-square error in a change, were: density 1% low and 5% (45 cases); Young's modulus 18% low and 21% (29 cases); index 1% high and 3% (34 cases); dielectric constant κ 3% low and 37% (76 cases); Tauc gap 13% low and 23% (31 cases, and 1 with no value). Over amorphous materials of all sorts, they were 1% high and 2% for 50 bond lengths, and 1% high and 13% for 53 coordination numbers. No formation energy or thermal conductivity was compared.", "properties": {"density": {"bar": "met", "least_change_taken_as_resolved": "12%"}, "Young's modulus": {"bar": "missed, with an error in a change of 21% (23% among films), against a bar of 11% and 64% for predicting no change", "least_change_taken_as_resolved": "26%"}, "refractive index": {"bar": "missed, with an error in a change of 4.1% among films, against a bar of 3.5% and 19% for predicting no change", "least_change_taken_as_resolved": "7%"}, "dielectric constant κ": {"bar": "missed, with an error in a change of 37% (45% among films), against a bar of 15% and 90% for predicting no change", "least_change_taken_as_resolved": "57%"}, "Tauc gap": {"bar": "missed, with an error in a change of 23%, against a bar of 9% and 39% for predicting no change", "least_change_taken_as_resolved": "26%"}, "mean bond length": {"bar": "missed, with an error in a change of 2.7% among films, against a bar of 2% and 22% for predicting no change", "least_change_taken_as_resolved": "4%"}, "mean coordination number": {"bar": "missed, with an error in a change of 13% (15% among films), against a bar of 10% and 69% for predicting no change", "least_change_taken_as_resolved": "17%"}}}, "atoms_in_the_cell": {"B": 2, "O": 67, "Si": 32}, "density_g_per_cm3": 2.116, "mean_coordination": 3.941, "mean_bond_length_angstrom": 1.606, "formation_energy_ev_per_atom": -2.943, "failures": ["It gave no elastic constants. They came out unstable, which this method's noise can cause."], "structure_from_the_learned_potential": {"cubic_cell_side_angstrom": 11.622, "positions_angstrom": {"B": [[8.724, 3.745, 4.037], [10.81, 10.294, 4.256]], "O": [[9.154, 2.749, 0.992], [4.685, 7.268, 6.131], [0.261, 10.016, 0.655], [2.747, 0.541, 11.484], [7.583, 7.323, 10.644], [2.317, 8.677, 6.013], [7.242, 9.078, 4.197], [1.763, 2.048, 6.473], [3.541, 9.865, 0.745], [5.578, 5.716, 11.284], [3.076, 6.325, 10.706], [10.511, 9.651, 10.182], [1.699, 6.351, 8.524], [11.282, 2.811, 11.156], [8.867, 4.233, 5.292], [11.403, 8.365, 7.052], [10.544, 4.958, 0.875], [2.252, 4.483, 3.591], [3.667, 11.189, 9.163], [1.104, 3.8, 8.219], [6.807, 2.942, 8.16], [8.246, 2.488, 3.844], [5.835, 9.149, 2.077], [2.677, 11.198, 6.548], [5.896, 6.956, 3.812], [7.942, 5.289, 0.822], [4.262, 1.21, 7.104], [5.772, 1.919, 3.35], [8.681, 1.509, 6.973], [9.616, 10.081, 4.861], [4.245, 7.45, 1.098], [9.089, 4.516, 2.989], [2.241, 5.131, 6.195], [9.377, 11.574, 8.863], [0.094, 7.434, 4.912], [5.063, 10.151, 7.2], [5.669, 9.052, 11.08], [3.668, 4.984, 1.33], [0.97, 7.991, 10.56], [0.354, 10.107, 4.959], [6.852, 5.741, 6.009], [8.101, 10.05, 10.834], [11.393, 5.632, 6.913], [9.175, 2.677, 9.217], [11.316, 1.042, 1.443], [6.649, 0.283, 8.131], [9.688, 0.488, 11.273], [7.57, 4.664, 10.036], [11.197, 1.623, 7.856], [4.279, 0.247, 2.147], [10.861, 10.672, 2.962], [1.296, 10.571, 9.938], [7.638, 10.202, 6.46], [4.538, 4.948, 4.909], [9.269, 6.792, 6.071], [6.461, 1.781, 5.792], [2.918, 6.899, 4.283], [3.42, 2.615, 2.24], [3.427, 1.316, 4.505], [1.785, 11.328, 2.211], [1.318, 3.884, 1.211], [4.457, 9.095, 4.307], [1.843, 1.44, 9.138], [0.672, 5.317, 10.675], [6.929, 9.185, 8.763], [7.544, 0.026, 4.177], [8.633, 4.865, 7.753]], "Si": [[5.848, 8.577, 3.583], [0.23, 11.173, 1.798], [8.045, 3.789, 8.798], [3.577, 8.066, 5.217], [1.585, 6.539, 10.131], [4.836, 8.912, 0.831], [7.064, 1.611, 7.268], [4.137, 6.088, 0.272], [8.408, 5.423, 6.267], [2.946, 5.341, 4.755], [2.372, 0.146, 9.955], [2.648, 4.008, 2.093], [10.326, 1.778, 0.385], [0.173, 4.245, 0.138], [8.02, 10.285, 4.901], [3.076, 11.326, 1.229], [2.999, 1.117, 6.03], [7.023, 1.548, 4.298], [1.238, 5.218, 7.459], [4.229, 1.541, 3.11], [3.965, 11.267, 7.584], [9.661, 1.431, 8.258], [7.097, 8.864, 10.348], [0.392, 9.499, 10.739], [6.613, 10.328, 7.673], [5.544, 6.196, 5.22], [9.416, 10.837, 10.303], [9.138, 4.348, 1.385], [7.177, 5.796, 11.104], [10.855, 7.005, 6.258], [1.069, 2.214, 7.943], [0.725, 8.746, 5.737]]}}, "structure_relaxed_by_dft": {"cubic_cell_side_angstrom": 11.607, "positions_angstrom": {"B": [[8.743, 3.746, 4.053], [10.804, 10.277, 4.254]], "O": [[9.141, 2.748, 0.999], [4.69, 7.251, 6.113], [0.277, 10.01, 0.654], [2.734, 0.547, 11.467], [7.573, 7.308, 10.628], [2.324, 8.661, 6.033], [7.229, 9.057, 4.202], [1.764, 2.048, 6.451], [3.525, 9.853, 0.733], [5.566, 5.713, 11.286], [3.072, 6.32, 10.701], [10.492, 9.635, 10.176], [1.704, 6.351, 8.508], [11.259, 2.799, 11.122], [8.912, 4.235, 5.308], [11.389, 8.367, 7.068], [10.528, 4.95, 0.861], [2.225, 4.472, 3.585], [3.668, 11.166, 9.151], [1.106, 3.797, 8.209], [6.79, 2.943, 8.141], [8.244, 2.495, 3.868], [5.828, 9.15, 2.069], [2.673, 11.179, 6.531], [5.878, 6.943, 3.784], [7.926, 5.288, 0.836], [4.256, 1.211, 7.102], [5.783, 1.916, 3.33], [8.657, 1.502, 6.954], [9.61, 10.048, 4.852], [4.231, 7.445, 1.116], [9.096, 4.518, 2.998], [2.229, 5.13, 6.184], [9.371, 11.559, 8.848], [0.1, 7.441, 4.923], [5.057, 10.134, 7.17], [5.651, 9.029, 11.06], [3.652, 4.979, 1.342], [0.966, 7.978, 10.548], [0.366, 10.104, 4.966], [6.85, 5.705, 5.96], [8.077, 10.035, 10.812], [11.367, 5.634, 6.916], [9.159, 2.676, 9.194], [11.307, 1.045, 1.439], [6.631, 0.279, 8.13], [9.665, 0.485, 11.264], [7.547, 4.644, 10.041], [11.178, 1.626, 7.824], [4.288, 0.244, 2.131], [10.856, 10.656, 2.96], [1.291, 10.556, 9.915], [7.639, 10.198, 6.454], [4.519, 4.932, 4.891], [9.249, 6.806, 6.074], [6.438, 1.761, 5.778], [2.908, 6.895, 4.277], [3.413, 2.606, 2.239], [3.449, 1.301, 4.497], [1.792, 11.322, 2.218], [1.309, 3.865, 1.201], [4.45, 9.091, 4.302], [1.836, 1.433, 9.115], [0.672, 5.306, 10.649], [6.911, 9.159, 8.744], [7.548, 0.021, 4.166], [8.604, 4.888, 7.761]], "Si": [[5.838, 8.567, 3.573], [0.237, 11.162, 1.799], [8.025, 3.79, 8.791], [3.574, 8.059, 5.216], [1.586, 6.531, 10.115], [4.821, 8.904, 0.829], [7.04, 1.605, 7.256], [4.125, 6.082, 0.288], [8.407, 5.423, 6.262], [2.928, 5.333, 4.743], [2.37, 0.145, 9.936], [2.632, 3.995, 2.09], [10.308, 1.775, 0.385], [0.171, 4.232, 0.123], [8.019, 10.264, 4.894], [3.073, 11.316, 1.224], [3.002, 1.117, 6.017], [7.025, 1.543, 4.289], [1.232, 5.216, 7.451], [4.24, 1.537, 3.097], [3.96, 11.247, 7.57], [9.645, 1.429, 8.234], [7.08, 8.844, 10.329], [0.392, 9.485, 10.725], [6.603, 10.311, 7.658], [5.536, 6.174, 5.192], [9.396, 10.823, 10.289], [9.127, 4.351, 1.393], [7.162, 5.784, 11.1], [10.837, 7.012, 6.264], [1.066, 2.213, 7.921], [0.732, 8.75, 5.756]]}}, "run_times": ["melt and quench on the learned potential PET-MAD-S 1.6, 6 runs (101 atoms): 6,610 to 9,599 s each on 4 vCPUs (AMD EPYC).", "r²SCAN+rVV10 relaxation in VASP, 6 runs (101 atoms): 222 to 418 s each on 16 vCPUs (AMD EPYC, Intel Xeon).", "r²SCAN response to a field in VASP, 4 runs (101 atoms): 760 to 2,223 s each on 16 vCPUs (AMD EPYC, Intel Xeon).", "r²SCAN response to a field in VASP (again, by damped steps, as the Born charges had missed their sum rule), 2 runs (101 atoms): 896 to 1,574 s each on 16 vCPUs (AMD EPYC, Intel Xeon).", "r²SCAN+rVV10 force constants in VASP, 4 runs (101 atoms): 462 to 653 s each on 16 vCPUs (Intel Xeon).", "r²SCAN+rVV10 elastic constants in VASP, 5 runs (101 atoms): 602 to 903 s each on 16 vCPUs (AMD EPYC, Intel Xeon).", "HSE06 levels in VASP, 4 runs (101 atoms): 121 to 210 s each on 16 vCPUs (AMD EPYC, Intel Xeon).", "r²SCAN optical spectrum in VASP, 4 runs (101 atoms): 443 to 631 s each on 16 vCPUs (AMD EPYC, Intel Xeon).", "r²SCAN+rVV10 elastic constants in VASP, with no result: 966 s on 16 vCPUs (AMD EPYC)."]}